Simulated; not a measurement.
{"formula": "Ba2MgFe2B2P4O18", "space_group": "P-1", "property": "magnetic ground state among collinear orders", "method": {"name": "r²SCAN+U (U = 2.5 eV on Fe)", "program": "dft", "known_error": "On oxides and halides with a U in our tests, it told rightly whether a magnet has a net moment or is an antiferromagnet in 158 of 184, missed measured ordered moments by 0.3 μB on average, and gave an order to 10 of 11 that really have none. Its competing phases and elements may have used any of our builds. Put on one zero, their energies agreed within 0.13 meV per atom in nine of ten, but about one magnetic run in fifty ended in another state."}, "notes": ["The moments are spins alone, and a site's is that within a sphere whose radius is about 0.4 of its atom's shortest bond.", "A label such as O4 counts that element's sites, in the structure's order.", "In our tests on oxides, the gap in r²SCAN with a U missed measured ones by 0.5 eV on average, and was about as often too wide as too narrow."], "caution": "Some of these results are doubtful; see the notes after them.", "values": {"magnetic_order": "antiferromagnetic", "kind_of_order_is_decided_in_this_method": true, "net_moment_μB_per_formula_unit": 0.0, "site_moments_μB": {"Fe": [3.39, -3.39], "O4": [0.04, -0.04]}, "list_of_orders": [{"order": "spins opposed in none of the Fe–Fe pairs at 5.26 Å, all at 5.36 Å, all at 6.09 Å and all at 6.16 Å", "energy_meV_per_magnetic_atom": -1.0}, {"order": "spins opposed in none of the Fe–Fe pairs at 5.26 Å, all at 5.36 Å, none at 6.09 Å and all at 6.16 Å", "energy_meV_per_magnetic_atom": -1.0}, {"order": "the ground state's order (spins opposed in all of the Fe–Fe pairs at 5.26 Å, none at 5.36 Å, all at 6.09 Å and all at 6.16 Å)", "energy_meV_per_magnetic_atom": -1.0}, {"order": "spins opposed in all of the Fe–Fe pairs at 5.26 Å, none at 5.36 Å, none at 6.09 Å and all at 6.16 Å", "energy_meV_per_magnetic_atom": -0.9}, {"order": "parallel spins", "energy_meV_per_magnetic_atom": 0}]}, "structure": {"cell": {"a": 5.358, "b": 8.111, "c": 8.244, "alpha": 89.76, "beta": 87.91, "gamma": 80.5}, "sites": [["Ba", "2i", 0.2207, 0.6193, 0.3123], ["Mg", "1a", 0, 0, 0], ["Fe", "2i", 0.2411, 0.698, 0.7901], ["B", "2i", 0.3886, 0.041, 0.7421], ["P", "2i", 0.2786, 0.3108, 0.9415], ["P", "2i", 0.2973, 0.2029, 0.4365], ["O", "2i", 0.0276, 0.2448, 0.978], ["O", "2i", 0.0516, 0.3104, 0.3874], ["O", "2i", 0.2295, 0.4483, 0.8112], ["O", "2i", 0.2345, 0.9396, 0.8175], ["O", "2i", 0.2407, 0.1448, 0.6125], ["O", "2i", 0.3642, 0.044, 0.3287], ["O", "2i", 0.3939, 0.3671, 0.0909], ["O", "2i", 0.4727, 0.1648, 0.8579], ["O", "2i", 0.4872, 0.6947, 0.5679]], "relaxed_in": "r²SCAN+U (U = 2.5 eV on Fe)", "starting_structure": "a calculated one from the Alexandria database"}, "ground_state": {"method": "r²SCAN+U", "program": "dft", "energy_above_hull_meV_per_atom": 22}, "notes_on_the_results": {"notes": ["By their coarse meshes of k-points, the list's energies can be several meV off.", "Another structure of this formula, one from the Materials Project in space group P1, lies 12 meV per atom below the crystal.", "Spins are opposed in all of the Fe–Fe pairs at 5.26 Å and in none at 5.36 Å. The spins form alternating (001) layers, 3.5 to 4.8 Å apart.", "This is the lowest state found from 17 collinear starts. The list's distances and energies, per Fe, are from rougher runs with fewer k-points, on the structure relaxed from parallel spins. With the full k-points, and relaxed only where that promised a gain, this state lies 1.0 meV per Fe below parallel spins. Relaxing this order promised next to no gain, so its structure is the one to which the parallel start relaxed. The list leaves out further states, from −0.9 up.", "The electrons with a U may settle in several states, and this is the lowest that a search found in this cell."]}}